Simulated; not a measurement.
{"formula": "Ca2Pd", "space_group": "Pnma", "property": "electric field gradients and quadrupole couplings", "method": {"name": "r²SCAN", "program": "our DFT code", "known_error": "In our tests on 74 crystals, 83 quadrupole couplings of various elements lay typically 10% from the measured ones, and within 25% four times in five, though small ones can be far off."}, "notes": ["The gradients are for atoms at rest. Vzz is the tensor's principal value of largest size. A coupling is the size of eQVzz/h, for the isotope's tabulated quadrupole moment Q (Stone, IAEA, INDC(NDS)-0833, 2021). A site's number counts its element's sites in the structure's order.", "The gradient at Pd is what is left of large parts that cancel. In our repeats of gradients over 0.3 × 10²¹ V/m² that passed our other checks, our DFT code's and VASP's sizes differed by over a quarter at 3 of 36 sites of Pd and 12 of 55 of Pt."], "caution": "Some of these results are doubtful; see the notes after them.", "structure": {"cell": {"a": 7.784, "b": 4.526, "c": 9.234}, "sites": [["Ca", "4c", 0.0212, 0.25, 0.1677], ["Ca", "4c", 0.1484, 0.25, 0.5683], ["Pd", "4c", 0.2587, 0.25, 0.8791]], "relaxed_in": "r²SCAN", "starting_structure": "a calculated one from the Alexandria database"}, "values": {"sites": {"Ca1": {"Vzz_1e21_V_per_m2": 0.87, "asymmetry": 0.25, "Vzz_axis": "towards a neighbouring Pd", "isotope": "43Ca", "quadrupole_coupling_size_MHz": 0.854, "highest_NQR_line_MHz": 0.182}, "Ca2": {"Vzz_1e21_V_per_m2": -1.06, "asymmetry": 0.77, "Vzz_axis": "at 51° to its shortest bond (to Pd)", "isotope": "43Ca", "quadrupole_coupling_size_MHz": 1.05, "highest_NQR_line_MHz": 0.21}, "Pd": {"Vzz_1e21_V_per_m2": -3.61, "asymmetry": 0.27, "isotope": "105Pd", "quadrupole_coupling_size_MHz": 57.6, "highest_NQR_line_MHz": 17.0}}}, "ground_state": {"method": "r²SCAN", "program": "our DFT code", "energy_above_hull_meV_per_atom": 28, "magnetic_order": "none"}, "notes_on_the_results": {"notes": ["At Pd, a coarser mesh of k-points may change the gradient by up to a quarter, or by 0.04 × 10²¹ V/m² where it is small.", "The remaining notes are on the crystal's structure and ground state.", "Learned potentials relaxed some other structures of this formula and put them higher, and DFT didn't calculate them, so one may still be lower."]}, "run_times": {"this_property": ["Our DFT code, r²SCAN single point with electric field gradients, 2 runs (12 atoms): 8 s (280 k-points) and 20 s (588 k-points) on 16 vCPUs (Intel Xeon)."]}}